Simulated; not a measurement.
{"film": "amorphous In–Ga–Zn oxide (In:Ga:Zn = 1:3:2)", "defect": "one added H", "method": "Plane-wave PAW DFT in VASP 6.6.1, with the potentials In_d, Ga_d_GW, Zn, O and H, at 450 eV, in a periodic amorphous cell of about 72 metal atoms, made self-consistent at the one k-point (¼, ¼, ¼). Each run begins with a rough one in PBEsol, which in a charged cell gives a BRMIX warning, as it starts from neutral atoms. Every run is a single point at a structure that r²SCAN relaxed in our DFT code, in a cell that a learned potential had quenched. A defect's structure is a minimum from a search about one site. It needn't be the lowest there, nor its charge the stable one. The cell has one defect for about 100 O, and a uniform background cancels any charge. Its O are matched to the perfect film's by the least movement, which also names any vacant site, and a distance from the defect is from the nearest of that site and its H. The O K edge is the absorption of X-rays by one O's 1s electron, in the dipole approximation, as the mean of three polarisations. The cell is made self-consistent, without spin, with a whole 1s electron or half of one taken from that O and from the cell, in the meta-GGA r²SCAN or LAK. With that density held, the empty levels are found at four special k-points. A line's energy is its level, plus the cost in total energy of the whole hole in the same functional, plus one constant for each method, which puts crystalline ZnO's highest peak at 537.6 eV, the median of seven published spectra, which span 1.1 eV. Lines are Gaussians, 1 eV wide at half height, and there are no vibrations or excitations of a second electron. Everything is for 528 to 548 eV. The edge is where the cross-section first reaches 0.25 Mb, the mean energy is weighted by it, and a peak is a maximum that stands out by 3% of the highest. An initial-state shift is the depth of r²SCAN's 1s level with no hole, less the mean in the perfect cell. For that, the levels of the half of the atoms that lie furthest from the defect are aligned with the perfect cell's. The O is the hydroxyl's, or at a vacancy the one within 4 Å whose level the vacancy changes most, up or down. It's compared with the O at the same site of the perfect film. A film's spectrum would be the mean over all its O. The initial-state shifts aren't corrected for the charged defect's periodic images or background. In, Ga and Zn count as bonded to O within 2.65, 2.35 and 2.5 Å, and to H within 2.45, 2.2 and 2.25, and H to O within 1.3.", "film's_making": "The film is modelled by 8 cubic, periodic and stoichiometric cells of 168 atoms, with no surface and no hydrogen of their own. A learned potential cooled each from a melt, at 10 K/ps from 1,900 to 700 K, at no pressure. r²SCAN relaxed the cells to zero pressure, though a cube keeps a shear stress of about 1 GPa, and aged them: it put a vacancy (neutral, and +2) or a proton at each O, or a hydride beside each metal atom, relaxed, undid that and relaxed again, and kept any form that was over 0.04 eV lower with no O–O or metal–metal bond. A wider search can still find lower ones. A sputtered or ALD film isn't made so, and its structure may differ.", "known_errors": "At three sites in r²SCAN with a whole hole, a 3×3×3 mesh in place of the four k-points changed the cross-section by 1% on average, and moved the edge and peaks by at most 0.1 eV, though a faint peak can come or go. No larger cell was tried, and no second code has repeated a spectrum.", "lab_check": "Six measured peaks of crystalline β-Ga₂O₃, In₂O₃ and Mg(OH)₂ were compared with our nearest ones. On the scale that we had fixed beforehand, from the highest peaks of ZnO and MgO, r²SCAN's with a whole hole were 1.0 eV off on average, or 30% of the peaks' spacing, which misses our bar of 15%. That matched different peaks of MgO, so after seeing the spectra we set the scale here on ZnO alone. On it the miss is 0.5 eV (15%) with a whole hole in either functional, which is no fresh test. Half a hole does as well on the oxides, but gives no separate first peak in the hydroxide. The heights weren't checked, and we found no measured spectrum of a film like these or of a defect.", "series": "O K edges: added H atoms in amorphous In–Ga–Zn oxide (In:Ga:Zn = 1:3:2)", "cell": {"name": "cell 3, site 72", "atoms_with_no_defect": "In12 Ga36 Zn24 O96", "side_Å": 12.78, "film's_density_g/cm³": 5.48}, "charge": "+1", "hydrogen_is": "a hydroxyl", "atoms_within_4_Å_of_the_defect_or_described_below,_by_their_numbers_in_this_cell,_xyz_in_Å": "H 168: 0.00 0.00 0.00; O 144: 0.82 0.49 -0.16; O 161: -1.20 -0.34 -1.72; Zn 70: 0.03 2.40 0.17; In 8: 0.85 -0.52 -2.24; O 121: -0.97 -2.43 0.51; In 3: 2.61 -0.48 0.85; O 159: -2.04 1.97 0.27; Ga 24: -2.03 -1.82 -0.92; Zn 64: -0.44 -1.81 2.23; O 74: 1.36 -1.12 2.51; Ga 45: 0.71 0.76 2.95; Ga 22: -2.64 1.03 -1.35; O 165: 0.04 2.35 2.11; O 112: -1.05 -0.07 3.01; O 72: 2.68 -1.37 -1.16; Zn 63: -2.32 1.13 2.13; O 81: 0.42 -2.70 -1.98; O 80: 2.45 1.18 2.32; O 117: -3.46 -0.58 -0.80; O 104: -0.10 3.53 -1.42; O 75: 2.55 0.61 -2.93; O 99: 3.79 1.22 0.14", "O": "atom 144", "is": "a hydroxyl's O", "neighbours_(and_how_many_O_each_metal_has)": "Zn at 2.08 Å (5 O), In at 2.27 Å (6 O), In at 2.32 Å (6 O); H at 0.971 Å", "from_the_defect_Å": 0.97, "in_the_perfect_film": "Zn at 1.93 Å (5 O), In at 2.10 Å (6 O), In at 2.12 Å (6 O)", "moved_from_there_Å": 0.14, "initial-state_shift_in_r²SCAN_eV": 1.02, "of_which_the_change_from_the_perfect_film_eV": 1.68, "absorption_in_the_perfect_film": {"cross-section_in_Mb_at_every_0.5_eV_from_528_eV": {"r²SCAN, whole hole": "0.00 0.00 0.00 0.00 0.01 0.06 0.16 0.35 0.59 0.74 0.75 0.70 0.68 0.66 0.65 0.64 0.71 0.88 0.97 0.83 0.66 0.56 0.54 0.60 0.62 0.54 0.45 0.39 0.38 0.39 0.42 0.44 0.40 0.33 0.30 0.31 0.31 0.29 0.27 0.26 0.26", "r²SCAN, half a hole": "0.00 0.00 0.00 0.01 0.04 0.11 0.22 0.37 0.57 0.79 0.82 0.68 0.63 0.69 0.68 0.68 0.82 1.07 1.12 0.94 0.77 0.69 0.74 0.84 0.82 0.72 0.58 0.50 0.50 0.51 0.54 0.52 0.44 0.39 0.38 0.37 0.35 0.32 0.30 0.29 0.28", "LAK, whole hole": "0.00 0.00 0.00 0.00 0.02 0.07 0.18 0.38 0.60 0.71 0.73 0.71 0.69 0.66 0.65 0.65 0.71 0.86 0.93 0.78 0.63 0.54 0.52 0.56 0.58 0.52 0.45 0.40 0.37 0.39 0.42 0.44 0.40 0.33 0.30 0.31 0.30 0.27 0.26 0.25 0.25"}, "peaks_in_eV_(and_Mb)": {"r²SCAN, whole hole": "532.7 (0.76), 536.9 (0.97), 539.8 (0.63), 543.5 (0.44)", "r²SCAN, half a hole": "532.8 (0.84), 536.8 (1.14), 539.6 (0.85), 543.1 (0.54)", "LAK, whole hole": "532.8 (0.73), 536.9 (0.93), 539.8 (0.59), 543.4 (0.44)"}, "edge_eV": {"r²SCAN, whole hole": 531.26, "r²SCAN, half a hole": 531.11, "LAK, whole hole": 531.19}, "mean_energy_eV": {"r²SCAN, whole hole": 538.21, "r²SCAN, half a hole": 538.41, "LAK, whole hole": 538.16}}, "absorption_with_the_defect": {"cross-section_in_Mb_at_every_0.5_eV_from_528_eV": {"r²SCAN, whole hole": "0.00 0.00 0.00 0.00 0.00 0.00 0.00 0.00 0.01 0.05 0.14 0.30 0.69 1.18 1.29 1.19 1.07 0.94 0.85 0.73 0.75 0.89 0.98 0.96 0.85 0.68 0.55 0.49 0.47 0.43 0.39 0.37 0.39 0.38 0.37 0.37 0.35 0.31 0.32 0.36 0.37", "r²SCAN, half a hole": "0.00 0.00 0.00 0.00 0.00 0.00 0.00 0.00 0.01 0.05 0.12 0.24 0.45 0.73 0.93 0.95 0.90 0.93 0.91 0.83 0.89 1.12 1.23 1.16 1.09 0.98 0.83 0.75 0.68 0.59 0.52 0.52 0.52 0.48 0.45 0.43 0.39 0.36 0.40 0.42 0.39", "LAK, whole hole": "0.00 0.00 0.00 0.00 0.00 0.00 0.00 0.00 0.01 0.06 0.15 0.32 0.70 1.20 1.32 1.17 1.06 0.92 0.83 0.73 0.72 0.81 0.92 0.93 0.84 0.68 0.56 0.47 0.44 0.43 0.39 0.36 0.37 0.38 0.38 0.38 0.36 0.32 0.32 0.36 0.37"}, "peaks_in_eV_(and_Mb)": {"r²SCAN, whole hole": "534.8 (1.31), 539.1 (0.99)", "r²SCAN, half a hole": "535.3 (0.96), 536.6 (0.94), 538.9 (1.23)", "LAK, whole hole": "534.8 (1.34), 539.3 (0.94)"}, "edge_eV": {"r²SCAN, whole hole": 533.38, "r²SCAN, half a hole": 533.52, "LAK, whole hole": 533.35}, "mean_energy_eV": {"r²SCAN, whole hole": 539.06, "r²SCAN, half a hole": 539.73, "LAK, whole hole": 539.04}}, "change_from_the_perfect_film_eV": {"edge": {"r²SCAN, whole hole": 2.12, "r²SCAN, half a hole": 2.41, "LAK, whole hole": 2.16}, "mean energy": {"r²SCAN, whole hole": 0.85, "r²SCAN, half a hole": 1.32, "LAK, whole hole": 0.88}}, "run_times": ["r²SCAN ground state, with core levels and field gradients, in VASP, 2 runs (168 to 169 atoms): 745 to 757 s each on 16 vCPUs (AMD EPYC).", "r²SCAN single point with a core hole, and its absorption at that density, in VASP, 2 runs (168 to 169 atoms): 1,916 to 2,052 s each on 16 vCPUs (Intel Xeon).", "r²SCAN single point with half a core hole, and its absorption at that density, in VASP, 2 runs (168 to 169 atoms): 1,883 to 2,179 s each on 16 vCPUs (AMD EPYC, Intel Xeon).", "LAK single point with a core hole, and its absorption at that density, in VASP, 2 runs (168 to 169 atoms): 2,128 to 2,140 s each on 16 vCPUs (Intel Xeon).", "LAK ground state, with core levels and field gradients, in VASP, 2 runs (168 to 169 atoms): 737 to 956 s each on 16 vCPUs (AMD EPYC, Intel Xeon)."]}